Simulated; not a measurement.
{"material": "amorphous Tb₀.₆Si₀.₄O₁.₇ on 4H-SiC", "family": "amorphous insulators on GaN and silicon carbide", "design": {"channel": "4H-SiC", "host": "Tb", "guest": "Si", "share": 0.4, "nitrogen": 0}, "what": "one cell of amorphous Tb₀.₆Si₀.₄O₁.₇", "formula": "Tb24O68Si16", "method": "Quenched from the melt with the learned potential PET-MAD, which also gave the vibrations, and relaxed with its cell in r²SCAN (our DFT code). The gap with vibrations is from one snapshot, so its difference from the gap at rest is noisy. A gap is at Γ. It passes over one filled level for every 20 anions, and up to as many empty ones that are spread over fewer than ten atoms. The optical permittivity is from r²SCAN in VASP.", "check_against_measurements": {"summary": "Barriers for holes were compared with 18 photoemission values from three groups, mostly of simple oxides on GaN. A change of insulator within one group's values was 0.63 eV off, against 1.03 eV for predicting no change, but among the metal oxides alone it was hardly better than predicting no change. Barriers for electrons failed the same check (1.6 eV off, no better than no change), and oxynitrides, the interface's own dipole and the other properties are unchecked.", "properties": {"barrier for holes": {"bar": "missed, with an error in a change of 0.63 eV, where 0.5 was allowed and predicting no change gives 1.03", "least_change_taken_as_resolved": "0.65 eV"}}, "failed": {"barrier for electrons": "an error in a change of 1.63 eV, against a bar of 0.50 and 1.60 for predicting no change"}}, "known_limit": "Against 12 measured cases on GaN and SiC, ten of this method's conduction edges were within about 0.8 eV, as often high as low. MgO's was about 3 eV too low, and that of an oxide of Al and Ti 1.5 eV too high. So a change in the barrier for electrons between insulators was no better than predicting none. Where our DFT code holds a lanthanide's 4f shell in the core, it uses pslibrary's PAW files with an added f projector. That projector was set by agreement with VASP, so a repeat in VASP isn't wholly independent.", "caveats": ["The learned potential treated Tb as Y. DFT has Tb with its 4f shell in the core, so the edges leave out any 4f levels.", "By our own rule, a cell is partly crystallised if its cations' strongest Bragg peak is over half a perfect crystal's. Glassy ones have 0.15 to 0.4 of it, and some lie between.", "The hybrid's gaps of these glasses can miss those of real films by about 2 eV either way. Silica's is 9.9 eV against a measured 8.9 (Afanas'ev and Stesmans, 2000), and MgO's barriers on GaN are 2.3 eV for holes and 0.1 for electrons, against a measured 1.2 and 2.8 (Supardan and colleagues, 2019)."], "quench_ps": 13.8, "partly_crystallised": false, "density_g_cm3": 5.646, "optical_permittivity_zz": 3.05, "gap_ev": {"r2scan": 4.485, "hse06": 5.536, "dielectric_dependent_pbe0": 6.999, "dielectric_dependent_pbe0_with_vibrations": 6.732}, "cations": {"Si": {"anions_around": 4.0, "median_bond_angstrom": 1.629}, "Tb": {"anions_around": 6.542, "median_bond_angstrom": 2.33}}, "largest_force_left_ev_angstrom": 0.05, "structure_from_learned_potential": {"lattice_angstrom": [[11.681, 0.0, 0.0], [0.0, 11.681, 0.0], [0.0, 0.0, 11.681]], "sites_fractional": [["Si", 0.4832, 0.1874, 0.8625], ["O", 0.3411, 0.5159, 0.7192], ["O", 0.0349, 0.2546, 0.5499], ["Si", 0.0838, 0.4478, 0.8904], ["Tb", 0.189, 0.1322, 0.8706], ["O", 0.8056, 0.1004, 0.8651], ["O", 0.5828, 0.6419, 0.3322], ["Tb", 0.1804, 0.6327, 0.6238], ["O", 0.6401, 0.6765, 0.6839], ["O", 0.5015, 0.6753, 0.9214], ["O", 0.7956, 0.6161, 0.3818], ["O", 0.7176, 0.7897, 0.8846], ["O", 0.9724, 0.7773, 0.0355], ["O", 0.511, 0.7807, 0.5201], ["Tb", 0.9692, 0.0436, 0.2842], ["Si", 0.2314, 0.0538, 0.1765], ["Tb", 0.7435, 0.8092, 0.3588], ["O", 0.133, 0.5606, 0.8218], ["Si", 0.2544, 0.8761, 0.0058], ["Tb", 0.1751, 0.5891, 0.1333], ["O", 0.8161, 0.1914, 0.2595], ["Si", 0.1083, 0.3678, 0.5331], ["Tb", 0.8196, 0.7919, 0.7119], ["Tb", 0.2893, 0.3297, 0.068], ["O", 0.0502, 0.2098, 0.2747], ["O", 0.8656, 0.6209, 0.7872], ["O", 0.6935, 0.1853, 0.066], ["Tb", 0.0481, 0.0825, 0.5971], ["O", 0.1745, 0.9359, 0.906], ["O", 0.1998, 0.1362, 0.0673], ["O", 0.3631, 0.1906, 0.4147], ["O", 0.4447, 0.2357, 0.9884], ["Tb", 0.3049, 0.8873, 0.6666], ["Si", 0.4086, 0.2054, 0.2885], ["O", 0.8291, 0.9801, 0.3912], ["Tb", 0.8816, 0.4679, 0.1151], ["O", 0.0228, 0.1068, 0.7887], ["O", 0.5463, 0.1824, 0.2697], ["O", 0.1452, 0.4013, 0.1785], ["Tb", 0.3576, 0.1702, 0.5903], ["Si", 0.9528, 0.7604, 0.1725], ["O", 0.8718, 0.02, 0.6573], ["Si", 0.9982, 0.8071, 0.5301], ["Tb", 0.8085, 0.9012, 0.018], ["Tb", 0.6576, 0.6182, 0.8639], ["Tb", 0.6331, 0.3582, 0.6152], ["O", 0.76, 0.4194, 0.7384], ["Si", 0.6804, 0.5443, 0.3452], ["O", 0.7827, 0.4794, 0.9407], ["O", 0.0638, 0.7072, 0.4579], ["Tb", 0.3292, 0.6158, 0.879], ["Tb", 0.9708, 0.556, 0.3999], ["Si", 0.5706, 0.7914, 0.6472], ["O", 0.3759, 0.3226, 0.2283], ["Tb", 0.0708, 0.7659, 0.8658], ["O", 0.0237, 0.7799, 0.6668], ["O", 0.6814, 0.2166, 0.5119], ["O", 0.5819, 0.2678, 0.7988], ["O", 0.2202, 0.739, 0.0004], ["O", 0.0549, 0.9271, 0.4866], ["O", 0.9662, 0.4053, 0.8206], ["O", 0.3648, 0.0936, 0.2053], ["O", 0.2522, 0.6757, 0.279], ["O", 0.302, 0.5094, 0.0276], ["O", 0.5425, 0.0655, 0.8928], ["O", 0.9182, 0.9056, 0.8437], ["O", 0.3933, 0.8604, 0.3523], ["O", 0.0198, 0.8501, 0.2528], ["O", 0.3241, 0.5328, 0.5055], ["O", 0.2362, 0.7468, 0.7653], ["Tb", 0.5342, 0.0848, 0.0928], ["O", 0.4725, 0.8314, 0.7353], ["O", 0.6052, 0.941, 0.404], ["Tb", 0.542, 0.8708, 0.9133], ["Tb", 0.1917, 0.8437, 0.3488], ["O", 0.8605, 0.7916, 0.5204], ["O", 0.2337, 0.3467, 0.5983], ["O", 0.9842, 0.6282, 0.2099], ["O", 0.8874, 0.0547, 0.1063], ["O", 0.8157, 0.7907, 0.186], ["O", 0.2685, 0.7741, 0.5266], ["O", 0.43, 0.9924, 0.5467], ["O", 0.878, 0.2878, 0.0547], ["O", 0.9456, 0.4105, 0.2837], ["O", 0.7107, 0.4632, 0.2336], ["O", 0.0337, 0.5073, 0.0075], ["Si", 0.07, 0.3419, 0.2784], ["Tb", 0.7244, 0.036, 0.5266], ["O", 0.224, 0.9186, 0.135], ["O", 0.2177, 0.0599, 0.6612], ["O", 0.3837, 0.9152, 0.9895], ["O", 0.3669, 0.1724, 0.7873], ["Si", 0.4791, 0.9063, 0.4488], ["O", 0.1624, 0.3324, 0.9042], ["Si", 0.345, 0.4392, 0.6053], ["Si", 0.8552, 0.4868, 0.815], ["Tb", 0.7461, 0.2698, 0.9022], ["Si", 0.903, 0.0368, 0.7946], ["O", 0.1286, 0.3939, 0.3968], ["O", 0.6524, 0.4481, 0.4457], ["O", 0.6338, 0.9328, 0.0677], ["O", 0.0521, 0.49, 0.5702], ["Si", 0.8228, 0.1782, 0.1222], ["O", 0.1672, 0.0318, 0.2971], ["O", 0.6687, 0.8905, 0.6411], ["Tb", 0.398, 0.6644, 0.3922], ["Tb", 0.681, 0.2896, 0.3307], ["O", 0.4496, 0.3499, 0.5981]]}, "structure_after_r2scan": {"lattice_angstrom": [[12.19, 0.162, 0.207], [0.162, 11.354, 0.229], [0.207, 0.229, 11.382]], "sites_fractional": [["Si", 0.4783, 0.1943, 0.8604], ["O", 0.3487, 0.5382, 0.7255], ["O", 0.0789, 0.2676, 0.6512], ["Si", 0.0824, 0.4648, 0.8992], ["Tb", 0.1632, 0.1649, 0.8367], ["O", 0.7868, 0.0764, 0.8726], ["O", 0.6015, 0.6502, 0.3005], ["Tb", 0.1983, 0.6528, 0.6198], ["O", 0.6048, 0.6255, 0.668], ["O", 0.5075, 0.6702, 0.9387], ["O", 0.7831, 0.6055, 0.4005], ["O", 0.7132, 0.7807, 0.8684], ["O", 0.9708, 0.7536, 0.0393], ["O", 0.5102, 0.778, 0.501], ["Tb", 0.9678, 0.0303, 0.2923], ["Si", 0.237, 0.0782, 0.1473], ["Tb", 0.7357, 0.8003, 0.3721], ["O", 0.1184, 0.5899, 0.8377], ["Si", 0.2572, 0.8911, 0.9795], ["Tb", 0.1743, 0.6107, 0.1387], ["O", 0.8382, 0.2052, 0.2492], ["Si", 0.1261, 0.3769, 0.5753], ["Tb", 0.8337, 0.7819, 0.7029], ["Tb", 0.2978, 0.3345, 0.04], ["O", 0.9988, 0.1729, 0.4236], ["O", 0.8353, 0.5932, 0.7456], ["O", 0.6908, 0.1766, 0.0921], ["Tb", 0.0464, 0.0893, 0.5928], ["O", 0.1658, 0.9595, 0.9011], ["O", 0.1985, 0.1607, 0.0369], ["O", 0.3398, 0.2113, 0.4072], ["O", 0.4645, 0.2643, 0.9836], ["Tb", 0.3236, 0.9067, 0.6857], ["Si", 0.3859, 0.2467, 0.2799], ["O", 0.8209, 0.9712, 0.392], ["Tb", 0.9201, 0.4078, 0.1547], ["O", 0.9999, 0.0954, 0.7889], ["O", 0.5193, 0.2227, 0.2623], ["O", 0.0571, 0.2958, 0.2223], ["Tb", 0.362, 0.1879, 0.5869], ["Si", 0.9576, 0.7482, 0.1822], ["O", 0.8588, 0.0053, 0.6567], ["Si", 0.0144, 0.8078, 0.5198], ["Tb", 0.7998, 0.882, 0.0231], ["Tb", 0.6515, 0.6043, 0.8565], ["Tb", 0.6411, 0.3658, 0.6055], ["O", 0.7901, 0.3617, 0.7242], ["Si", 0.688, 0.542, 0.3308], ["O", 0.7626, 0.4556, 0.918], ["O", 0.0935, 0.7103, 0.4556], ["Tb", 0.3387, 0.6465, 0.8845], ["Tb", 0.9599, 0.5706, 0.4331], ["Si", 0.575, 0.7601, 0.6266], ["O", 0.3416, 0.3676, 0.2204], ["Tb", 0.0733, 0.7827, 0.8675], ["O", 0.0275, 0.7932, 0.6628], ["O", 0.6767, 0.2168, 0.5002], ["O", 0.579, 0.2559, 0.7805], ["O", 0.2095, 0.759, 0.0104], ["O", 0.0501, 0.9357, 0.4663], ["O", 0.9706, 0.4225, 0.8375], ["O", 0.3507, 0.1414, 0.1859], ["O", 0.2711, 0.6909, 0.2693], ["O", 0.2902, 0.5243, 0.0254], ["O", 0.5242, 0.066, 0.9105], ["O", 0.9094, 0.8893, 0.8487], ["O", 0.4014, 0.8796, 0.339], ["O", 0.0361, 0.8399, 0.242], ["O", 0.348, 0.5579, 0.5026], ["O", 0.2341, 0.7622, 0.764], ["Tb", 0.5331, 0.0873, 0.109], ["O", 0.5009, 0.8296, 0.7217], ["O", 0.6024, 0.9553, 0.3903], ["Tb", 0.5451, 0.8638, 0.9145], ["Tb", 0.2079, 0.8554, 0.3486], ["O", 0.891, 0.7617, 0.5025], ["O", 0.2574, 0.3728, 0.608], ["O", 0.9898, 0.6138, 0.2356], ["O", 0.8773, 0.0316, 0.1122], ["O", 0.8278, 0.786, 0.2029], ["O", 0.2718, 0.8135, 0.5314], ["O", 0.4408, 0.0055, 0.5428], ["O", 0.8735, 0.2639, 0.0276], ["O", 0.9239, 0.3961, 0.3671], ["O", 0.7369, 0.46, 0.2247], ["O", 0.0537, 0.4851, 0.0387], ["Si", 0.0271, 0.2999, 0.3602], ["Tb", 0.7177, 0.0317, 0.5273], ["O", 0.29, 0.9528, 0.099], ["O", 0.2199, 0.074, 0.6551], ["O", 0.366, 0.8705, 0.8994], ["O", 0.3633, 0.1835, 0.7948], ["Si", 0.4816, 0.9175, 0.4395], ["O", 0.1713, 0.3557, 0.8877], ["Si", 0.3639, 0.4617, 0.6099], ["Si", 0.8492, 0.4603, 0.8006], ["Tb", 0.7251, 0.2579, 0.901], ["Si", 0.8881, 0.0246, 0.7954], ["O", 0.1241, 0.358, 0.4334], ["O", 0.631, 0.4436, 0.4215], ["O", 0.626, 0.9219, 0.0743], ["O", 0.0699, 0.5061, 0.5894], ["Si", 0.8237, 0.163, 0.1164], ["O", 0.1588, 0.0412, 0.2572], ["O", 0.6881, 0.8336, 0.5935], ["Tb", 0.4227, 0.6694, 0.362], ["Tb", 0.6774, 0.2846, 0.3138], ["O", 0.4612, 0.3642, 0.5999]]}, "run_times": ["r²SCAN and HSE06 on the channel's crystal in our DFT code (8 atoms): 8 s on 16 vCPUs (Intel Xeon).", "melt, quench and vibrations of the glass with PET-MAD, 6 runs (108 atoms): 1,714 to 2,424 s each on 4 vCPUs (AMD EPYC).", "r²SCAN relaxation of the glass in our DFT code, 6 runs (108 atoms): 284 to 584 s each on 16 vCPUs (Intel Xeon).", "levels of the glass in our DFT code, once with HSE06 and twice with dielectric-dependent PBE0, 6 runs (108 atoms): 328 to 396 s each on 16 vCPUs (Intel Xeon).", "melt and quench of the insulator on the channel with PET-MAD, 10 runs (280 atoms): 717 to 1,621 s each on 16 vCPUs (AMD EPYC, Intel Xeon).", "r²SCAN relaxation of the stack in our DFT code, 10 runs (376 atoms): 238 to 366 s each on 16 vCPUs (Intel Xeon)."]}